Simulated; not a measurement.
{"title": "On CdF₂(111), one Cd atom takes 2 OCH₃ in exchange for the surface's halide", "sort": "ligand exchange", "process": "A model of a step in thermal atomic layer etching. Materials and reagents are varied systematically, so this pair needn't be a known or workable etch.", "surface": "CdF₂(111). The reacting atom is one of the top Cd atoms, chosen for its low coordination. It starts with 7 F as neighbours, of which no F is terminal.", "notation": "Each energy is that of its equation's right side less the left, so it's negative where energy is released. What isn't in square brackets is a gas.", "series": [{"series": "On fluorides and fluorinated surfaces, a metal atom takes 2 OCH₃ in exchange for the surface's halide", "what_changes": "the surface", "here": "CdF₂(111)"}, {"series": "On the (111) face of a fluorite difluoride, a metal atom takes 2 OCH₃ in exchange for the surface's halide", "what_changes": "the compound", "here": "CdF₂"}, {"series": "On CdF₂(111), one Cd atom takes 2 of an anionic ligand in exchange for the surface's halide", "what_changes": "the ligand", "here": "OCH₃"}, {"series": "On CdF₂(111), one Cd atom takes one OCH₃ after another", "what_changes": "their number", "here": 2}, {"series": "On fluorides and fluorinated surfaces, a metal atom takes as many OCH₃ as its valence", "what_changes": "the surface", "here": "CdF₂(111)"}], "method": {"slab": "The slab was cut from the crystal, at r²SCAN+rVV10's lattice, as a stoichiometric and nonpolar one whose ending the learned potential PET-MAD chose. Both its sides were relaxed in r²SCAN+rVV10 before its lowest atoms were held. For this record DFT relaxed all but the 24 held atoms of the slab's 108 (Cd₃₆F₇₂), in a periodic cell of 13.14 by 13.14 Å at 60° (1.50 nm²) that is 27.5 Å high.", "dft": "Plane-wave PAW DFT in our DFT code, with a cutoff of 570 eV (around which the plane waves fade out), the Γ point alone, Gaussian smearing of 0.02 eV and a dipole correction. Each gas is one molecule in a box, at the same cutoff. Structures were converged on r²SCAN+rVV10's own forces, to 0.03 eV/Å unless a doubt says otherwise, by our optimiser, in which a learned potential only chooses the next point. Each energy is then a single point with a search for lower electronic states, magnetic ones included. The values in HSE06-D3(BJ), rev-vdW-DF2, RPBE and ωB97M-V are such single points on r²SCAN+rVV10's structures, and not those methods' own minima or saddles. RPBE has no dispersion term, so can put a state that dispersion binds, as it does a large adsorbed molecule, far too high.", "search": "Each changed surface was searched with the potential PET-MAD-S 1.6, learned from r²SCAN without spin, with D3(BJ) added, in 144 to 480 relaxations from random starts, short hot dynamics, ligands placed anew and hops of anions. Only forms in which every ligand is whole and bonded to the reacting atom, and no other metal atom has moved by over 1.6 Å, were counted. Those counts include a deeper search, from new starts and with more moves of anions, for the surface with 2 OCH₃ on its Cd atom and 2 F fewer and the surface without its Cd atom and 2 F. The vacancy was also searched without the limit on moves, which gained 0.1 eV at most. Molecules' shapes and spins were searched with the learned potential OrbMol-v2. DFT relaxed the lowest one or few of each, and its own lowest is given. A lower form may exist.", "crystal": "The bulk crystal is CdF₂ in the space group Fm-3m, relaxed in r²SCAN+rVV10, with a 7×7×7 mesh of k-points."}, "known_errors": ["This sort missed our check against the temperatures at which chlorosilanes and TiCl₄ begin to etch fluoride powders, which tests only an order. Over 17 cases, the energy of an atom's whole removal from one flat face in r²SCAN+rVV10 put 28 of 38 like pairs (74%) in the measured order, where the mark was 75% and chance gives 50%. Those cases rest on seven slabs, and no other ligand or sort of surface was tested.", "A search with twice the effort and another seed led DFT to a form of one of the changed surfaces over 0.1 eV lower in 11 of 46 repeated cases (by up to 1.33 eV). Those repeats were made without any deeper search. On halides, slabs with 1.5 to 2.1 times the atoms changed 12 cases' energies by 0.076 eV on average (2.1% of their mean size), and by at most 0.22. VASP, on the same structures and where it found the same total moments, changed 26 cases' energies by 0.035 eV on average (1.3% of their mean size), and by at most 0.18. A finer k-mesh changed 24 cases' energies by 0.007 eV on average (0.2% of their mean size), and by at most 0.08.", "With two or more ligands on the atom, one search alone can miss a far lower form. ", "Molecules and crystals passed our check of the changes between like cases, against measured or tabulated enthalpies, which include the vibrations that these energies lack. r²SCAN+rVV10's mean errors, with their shares of the enthalpies' mean size, were 0.17 eV (5%) for 19 sublimations of halides, 0.10 eV (9%) for 13 gaseous dimers and adducts, 0.31 eV (33%) for 9 gas reactions that each exchange two to four F for Cl (half of it from InF₃ alone) and 0.33 eV (35%) for 4 reactions that form gaseous acetylacetonates. In the first two groups its values mostly lie above the enthalpies. On r²SCAN+rVV10's structures the four shares were 4, 8, 50 and 52% in HSE06-D3(BJ); 11, 10, 39 and 46% in rev-vdW-DF2; 43, 42, 41 and 53% in RPBE; 4, 5, 35 and 24% in ωB97M-V.", "Energies are electronic ones, extrapolated to no smearing, with no zero-point, thermal or entropy terms and no spin–orbit coupling. They hold for this slab and coverage, and the slab's size wasn't varied for this case.", "These are differences between minima. No barrier was calculated, nor any decomposition of the ligands, and each gas is the one written molecule, though some would condense or form larger ones."], "values": [{"quantity": "energy to take up the last ligand from its acid", "definition": "[the surface with 1 OCH₃ on its Cd atom and 1 F fewer] + CH₃OH → [the surface with 2 OCH₃ on its Cd atom and 2 F fewer] + HF", "eV": {"r²SCAN+rVV10": 0.33, "HSE06-D3(BJ)": 0.27, "rev-vdW-DF2": 0.23, "RPBE": 0.49, "ωB97M-V": 0.33}, "agreement": "The 4 methods with dispersion agree on the sign, and span 0.10 eV, or 30% of r²SCAN+rVV10's value. RPBE, without dispersion, has the same sign as r²SCAN+rVV10."}, {"quantity": "energy for the atom to leave with its ligands", "definition": "[the surface with 2 OCH₃ on its Cd atom and 2 F fewer] → [the surface without its Cd atom and 2 F] + Cd(OCH₃)₂", "eV": {"r²SCAN+rVV10": 4.98, "HSE06-D3(BJ)": 4.51, "rev-vdW-DF2": 4.1, "RPBE": 2.37, "ωB97M-V": 4.99}, "agreement": "The 4 methods with dispersion agree on the sign, and span 0.89 eV, or 18% of r²SCAN+rVV10's value. RPBE, without dispersion, has the same sign as r²SCAN+rVV10."}, {"quantity": "energy for the atom to leave as its plain halide", "definition": "[the starting surface] → [the surface without its Cd atom and 2 F] + CdF₂", "eV": {"r²SCAN+rVV10": 4.79, "HSE06-D3(BJ)": 4.23, "rev-vdW-DF2": 3.79, "RPBE": 2.42, "ωB97M-V": 4.73}, "agreement": "The 4 methods with dispersion agree on the sign, and span 1.00 eV, or 21% of r²SCAN+rVV10's value. RPBE, without dispersion, has the same sign as r²SCAN+rVV10."}, {"quantity": "energy of the whole removal from this site", "definition": "[the starting surface] + 2 CH₃OH → [the surface without its Cd atom and 2 F] + Cd(OCH₃)₂ + 2 HF", "eV": {"r²SCAN+rVV10": 5.62, "HSE06-D3(BJ)": 5.03, "rev-vdW-DF2": 4.53, "RPBE": 3.3, "ωB97M-V": 5.63}, "agreement": "The 4 methods with dispersion agree on the sign, and span 1.10 eV, or 20% of r²SCAN+rVV10's value. RPBE, without dispersion, has the same sign as r²SCAN+rVV10."}, {"quantity": "energy of the whole removal from the bulk crystal", "definition": "[one Cd atom's share of the bulk crystal] + 2 CH₃OH → Cd(OCH₃)₂ + 2 HF", "eV": {"r²SCAN+rVV10": 4.14, "HSE06-D3(BJ)": 3.76, "rev-vdW-DF2": 3.28, "RPBE": 2.39, "ωB97M-V": 4.11}, "agreement": "The 4 methods with dispersion agree on the sign, and span 0.86 eV, or 21% of r²SCAN+rVV10's value. RPBE, without dispersion, has the same sign as r²SCAN+rVV10."}, {"quantity": "energy to take up the last ligand from another reagent", "definition": "[the surface with 1 OCH₃ on its Cd atom and 1 F fewer] + Si(CH₃)₃(OCH₃) → [the surface with 2 OCH₃ on its Cd atom and 2 F fewer] + SiF(CH₃)₃", "eV": {"r²SCAN+rVV10": -0.21, "HSE06-D3(BJ)": -0.24, "rev-vdW-DF2": -0.27, "RPBE": -0.12, "ωB97M-V": -0.19}, "agreement": "The 4 methods with dispersion agree on the sign, and span 0.08 eV, or 38% of r²SCAN+rVV10's value. RPBE, without dispersion, has the same sign as r²SCAN+rVV10."}, {"quantity": "energy of the whole removal from this site by that reagent", "definition": "[the starting surface] + 2 Si(CH₃)₃(OCH₃) → [the surface without its Cd atom and 2 F] + Cd(OCH₃)₂ + 2 SiF(CH₃)₃", "eV": {"r²SCAN+rVV10": 4.52, "HSE06-D3(BJ)": 4.01, "rev-vdW-DF2": 3.52, "RPBE": 2.07, "ωB97M-V": 4.59}, "agreement": "The 4 methods with dispersion agree on the sign, and span 1.07 eV, or 24% of r²SCAN+rVV10's value. RPBE, without dispersion, has the same sign as r²SCAN+rVV10."}], "notes": ["In the search for the surface with 1 OCH₃ on its Cd atom and 1 F fewer, the learned potential met a form 0.66 eV below its own lowest, in which a ligand broke up or bonded to another atom than a metal's, and which DFT didn't calculate. That form was passed over, so the state may be metastable.", "In the search for the surface with 2 OCH₃ on its Cd atom and 2 F fewer, the learned potential met a form 0.78 eV below its own lowest, in which a ligand broke up or bonded to another atom than a metal's, and which DFT didn't calculate. That form was passed over, so the state may be metastable."], "states": {"about": "All of these are r²SCAN+rVV10's, unless a key names another method. An atom's number is its place in the cell, and a bonded neighbour is any atom within about 1.3 times the sum of the covalent radii. A slab's gap and edges are those of the whole thin slab at its k-points, surface states and underside included, so they aren't the material's own. Where a molecule has no bound empty level, its LUMO is a state of its box. The dipole is the whole cell's, and is positive where its positive end is on top. Numbers differ from state to state. Positions are those of the reacting atom, its ligands and their bonded neighbours, or of the atoms around a vacancy, with the vacuum along +z.", "each": [{"state": "the starting surface", "formula": "Cd₃₆F₇₂", "bonded_neighbours_Å": {"Cd30": "F82 2.32, F85 2.32, F83 2.33, F94 2.33, F49 2.33, F80 2.33, F92 2.33"}, "bonds_that_tie_it_to_the_surface_Å": {"Cd30": [2.32, 2.32, 2.33, 2.33, 2.33, 2.33, 2.33]}, "bader_charges_e": {"Cd30": 1.53}, "gap_eV": {"r²SCAN+rVV10": 3.99, "HSE06-D3(BJ)": 5.39}, "band_edges_from_the_vacuum_eV": {"r²SCAN+rVV10": {"highest_filled": -8.62, "lowest_empty": -4.63}, "HSE06-D3(BJ)": {"highest_filled": -9.58, "lowest_empty": -4.19}}, "dipole_e_Å": 0.01, "positions_Å": "Cd30 3.29 5.69 13.00; F49 1.09 5.69 12.21; F80 3.29 5.69 10.67; F82 4.38 3.79 12.22; F83 4.38 7.59 12.22; F85 2.19 7.59 13.78; F92 2.18 3.79 13.78; F94 5.47 5.69 13.78"}, {"state": "the surface with 1 OCH₃ on its Cd atom and 1 F fewer", "formula": "Cd₃₆CH₃OF₇₁", "other_starts_relaxed_by_dft_lie_higher_by_eV": [0.0], "bonded_neighbours_Å": {"Cd30": "F83 2.32, F49 2.33, F82 2.33, F80 2.33, F93 2.35, F85 2.35, O108 2.35"}, "bonds_that_tie_it_to_the_surface_Å": {"Cd30": [2.32, 2.33, 2.33, 2.33, 2.35, 2.35]}, "ligands'_bonds_to_metal_atoms_Å": ["OCH₃: O108–Cd23 2.35, O108–Cd30 2.35, O108–Cd33 2.35"], "rise_from_its_starting_place_Å": 0.0, "bader_charges_e": {"Cd30": 1.49, "O108": -1.15, "sum over the ligands": -0.63}, "gap_eV": {"r²SCAN+rVV10": 2.78, "HSE06-D3(BJ)": 4.0}, "dipole_e_Å": 0.21}, {"state": "the surface with 2 OCH₃ on its Cd atom and 2 F fewer", "formula": "Cd₃₆C₂H₆O₂F₇₀", "other_starts_relaxed_by_dft_lie_higher_by_eV": [0.0], "bonded_neighbours_Å": {"Cd30": "F48 2.33, F82 2.33, F81 2.33, F79 2.35, F92 2.36, O107 2.38, O112 2.38"}, "bonds_that_tie_it_to_the_surface_Å": {"Cd30": [2.33, 2.33, 2.33, 2.35, 2.36]}, "ligands'_bonds_to_metal_atoms_Å": ["OCH₃: O107–Cd23 2.35, O107–Cd30 2.38, O107–Cd33 2.35", "OCH₃: O112–Cd7 2.34, O112–Cd24 2.35, O112–Cd30 2.38"], "rise_from_its_starting_place_Å": 0.02, "bader_charges_e": {"Cd30": 1.47, "O107": -1.15, "O112": -1.15, "sum over the ligands": -1.27}, "gap_eV": {"r²SCAN+rVV10": 2.59, "HSE06-D3(BJ)": 3.8}, "band_edges_from_the_vacuum_eV": {"r²SCAN+rVV10": {"highest_filled": -6.79, "lowest_empty": -4.21}, "HSE06-D3(BJ)": {"highest_filled": -7.56, "lowest_empty": -3.76}}, "dipole_e_Å": 0.36, "positions_Å": "Cd7 3.27 9.46 12.99; Cd23 0.02 3.79 12.99; Cd24 0.02 7.59 12.99; Cd30 3.26 5.69 13.02; Cd33 3.27 1.92 12.99; F48 1.09 5.69 12.18; F79 3.28 5.69 10.67; F81 4.39 3.81 12.21; F82 4.39 7.56 12.21; F92 5.48 5.69 13.82; O107 2.18 3.77 13.92; C108 2.17 3.70 15.35; H109 1.73 2.75 15.69; H110 3.19 3.76 15.75; H111 1.58 4.51 15.78; O112 2.18 7.61 13.92; C113 2.18 7.69 15.35; H114 3.20 7.67 15.74; H115 1.70 8.62 15.68; H116 1.63 6.85 15.79"}, {"state": "CH₃OH", "formula": "CH₄O", "bonded_neighbours_Å": {"H1": "O2 0.96"}, "bader_charges_e": {"H1": 0.56, "O2": -1.11}}, {"state": "HF", "formula": "HF", "bonded_neighbours_Å": {"H1": "F2 0.92"}, "bader_charges_e": {"H1": 0.72, "F2": -0.72}}, {"state": "the surface without its Cd atom and 2 F", "formula": "Cd₃₅F₇₀", "other_starts_relaxed_by_dft_lie_higher_by_eV": [0.18, 0.27], "bonded_neighbours_Å": {"F79": "Cd29 2.22, Cd6 2.25, Cd28 2.25", "F82": "Cd30 2.22, Cd7 2.22, Cd29 2.38", "F48": "Cd24 2.19, Cd23 2.25, Cd6 2.33", "F81": "Cd34 2.19, Cd32 2.25, Cd28 2.33", "F90": "Cd32 2.18, Cd23 2.18", "Cd23": "F90 2.18, F48 2.25, F88 2.33, F73 2.34, F49 2.37, F78 2.39", "Cd32": "F90 2.18, F81 2.25, F93 2.33, F83 2.34, F80 2.37, F78 2.39", "Cd7": "F82 2.22, F44 2.24, F71 2.24, F86 2.27, F45 2.28, F91 2.31"}, "gap_eV": {"r²SCAN+rVV10": 3.49, "HSE06-D3(BJ)": 4.94}, "dipole_e_Å": 0.08, "positions_Å": "Cd7 3.45 9.62 12.95; Cd23 0.04 3.79 13.03; Cd32 3.27 1.93 13.03; F48 0.89 5.75 12.31; F79 3.29 5.69 10.60; F81 4.53 3.65 12.31; F82 4.47 7.74 12.34; F90 1.91 3.31 14.03"}, {"state": "Cd(OCH₃)₂", "formula": "CdC₂H₆O₂", "bonded_neighbours_Å": {"Cd1": "O2 1.96, O7 1.96"}, "bader_charges_e": {"Cd1": 1.15, "O2": -1.1, "O7": -1.1}, "homo_lumo_gap_eV": {"r²SCAN+rVV10": 4.0, "HSE06-D3(BJ)": 5.06}, "positions_Å": "Cd1 8.71 8.27 9.57; O2 9.35 8.05 7.73; C3 9.24 6.80 7.08; H4 8.20 6.46 6.97; H5 9.65 6.91 6.07; H6 9.81 6.01 7.58; O7 8.27 8.61 11.46; C8 6.98 9.02 11.83; H9 6.20 8.29 11.57; H10 6.96 9.13 12.92; H11 6.69 9.99 11.40"}, {"state": "CdF₂", "formula": "CdF₂", "bonded_neighbours_Å": {"Cd1": "F3 1.92, F2 1.92"}, "bader_charges_e": {"Cd1": 1.34, "F3": -0.67}}, {"state": "Si(CH₃)₃(OCH₃)", "formula": "SiC₄H₁₂O", "bonded_neighbours_Å": {"Si1": "O14 1.65, C6 1.86, C10 1.87, C2 1.87"}, "bader_charges_e": {"Si1": 3.05, "C10": -0.73, "O14": -1.42}}, {"state": "SiF(CH₃)₃", "formula": "SiC₃H₉F", "bonded_neighbours_Å": {"Si1": "F2 1.61, C11 1.86, C3 1.86, C7 1.86"}, "bader_charges_e": {"Si1": 3.06, "F2": -0.88, "C11": -0.75}}]}, "run_times": ["r²SCAN+rVV10 relaxation in our DFT code, with the learned potential PET-MAD choosing the steps, 11 runs (105 to 116 atoms): 30 to 275 s each on 16 vCPUs (AMD EPYC, Intel Xeon).", "r²SCAN+rVV10 single point in our DFT code, with a search for lower electronic states, 11 runs (105 to 116 atoms): 50 to 182 s each on 16 vCPUs (AMD EPYC, AMD EPYC 9755, Intel Xeon, Intel Xeon 6975P-C).", "search for low forms with the learned potential PET-MAD and D3(BJ), 7 runs (105 to 116 atoms): 1,743 to 3,679 s each on 16 vCPUs (AMD EPYC, Intel Xeon).", "search for low forms with the learned potential PET-MAD and D3(BJ) (108 atoms): 2,340 s on 32 vCPUs (AMD EPYC).", "rev-vdW-DF2 single point in our DFT code, with a search for lower electronic states, 5 runs (105 to 116 atoms): 38 to 106 s each on 16 vCPUs (AMD EPYC).", "RPBE single point in our DFT code, with a search for lower electronic states, 5 runs (105 to 116 atoms): 29 to 92 s each on 16 vCPUs (AMD EPYC, Intel Xeon).", "HSE06-D3(BJ) single point in our DFT code, with a search for lower electronic states, 3 runs (105 to 108 atoms): 15 to 16 s each on one H200.", "ωB97M-V single point in our DFT code, with a search for lower electronic states, 3 runs (105 to 108 atoms): 32 to 40 s each on one H200.", "HSE06-D3(BJ) single point in our DFT code, with a search for lower electronic states, 2 runs (112 to 116 atoms): 17 to 18 s each on one H100.", "ωB97M-V single point in our DFT code, with a search for lower electronic states, 2 runs (112 to 116 atoms): 37 to 46 s each on one H100.", "search for a molecule's low forms with the learned potential OrbMol-v2, 6 runs (2 to 18 atoms): 9 to 38 s each on 8 vCPUs (AMD EPYC, Intel Xeon).", "r²SCAN+rVV10 relaxation of a molecule in our DFT code, with the learned potential OrbMol-v2 choosing the steps, 6 runs (2 to 18 atoms): 12 to 57 s each on 16 vCPUs (AMD EPYC, Intel Xeon).", "r²SCAN+rVV10 single point of a molecule in our DFT code, with a search for lower electronic states, 6 runs (2 to 18 atoms): 32 to 69 s each on 8 vCPUs (AMD EPYC).", "rev-vdW-DF2 single point of a molecule in our DFT code, with a search for lower electronic states, 6 runs (2 to 18 atoms): 18 to 46 s each on 8 vCPUs (AMD EPYC, Intel Xeon).", "RPBE single point of a molecule in our DFT code, with a search for lower electronic states, 6 runs (2 to 18 atoms): 9 to 24 s each on 8 vCPUs (AMD EPYC, Intel Xeon).", "HSE06-D3(BJ) single point of a molecule in our DFT code, with a search for lower electronic states, 4 runs (2 to 14 atoms): 19 to 38 s each on 8 vCPUs (AMD EPYC).", "ωB97M-V single point of a molecule in our DFT code, with a search for lower electronic states, 3 runs (2 to 6 atoms): 61 to 80 s each on 8 vCPUs (AMD EPYC).", "HSE06-D3(BJ) single point of a molecule in our DFT code, with a search for lower electronic states (11 atoms): 12 s on one H100.", "ωB97M-V single point of a molecule in our DFT code, with a search for lower electronic states (11 atoms): 18 s on one H100.", "HSE06-D3(BJ) single point of a molecule in our DFT code, with a search for lower electronic states (18 atoms): 10 s on one H200.", "ωB97M-V single point of a molecule in our DFT code, with a search for lower electronic states, 2 runs (14 to 18 atoms): 18 to 20 s each on one H200.", "a run of our DFT code that needed more memory (14 atoms): 55 s on 8 vCPUs (AMD EPYC).", "r²SCAN+rVV10 single point of the bulk crystal in our DFT code, with a search for lower electronic states (3 atoms): 3 s on 16 vCPUs (AMD EPYC).", "rev-vdW-DF2 single point of the bulk crystal in our DFT code, with a search for lower electronic states (3 atoms): 5 s on 16 vCPUs (AMD EPYC).", "RPBE single point of the bulk crystal in our DFT code, with a search for lower electronic states (3 atoms): 4 s on 16 vCPUs (AMD EPYC).", "HSE06-D3(BJ) single point of the bulk crystal in our DFT code, with a search for lower electronic states (3 atoms): 40 s on 16 vCPUs (AMD EPYC).", "ωB97M-V single point of the bulk crystal in our DFT code, with a search for lower electronic states (3 atoms): 17 s on one H200."]}